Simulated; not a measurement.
{"formula": "Ir2ZrIn", "space_group": "I4/mmm", "property": "orbital make-up of the electronic states", "method": {"name": "r²SCAN, with Löwdin's projections of the states", "program": "our DFT code", "known_error": "In our tests on 61 crystals, our DFT code and VASP agreed within 0.05 eV on a centre and 1 point on a share nine times in ten, but another choice of orbitals often changes a share by 10 to 60% of itself, and typically moves a centre by 0.1 eV, or by 0.3 for an early metal's d and 0.7 for a metal's p."}, "notes": ["Our DFT code projects the states on free atoms' orbitals, made orthogonal by Löwdin's method, and our own script averages over energy, so counts and shares are approximate.", "A shell's centre is the mean energy of the middle 80% of its filled states, over all its element's atoms, and its marks are the means around their 10% and 90% points. Its count includes its share of the bonds, so a formally empty shell has one too.", "Energies are from the Fermi level, and states are counted down to −12 eV, or −17 for Zr 4d, In 5s and In 5p. A shell may have gaps between its marks, so its centre is a mean and needn't be a level. Weight in a distant band can pull a mark far out, and the centre too.", "Densities of states are of both spins, and are converged to about 5%, except beside narrow peaks and in dips. Those at the Fermi level are averaged over about 0.1 eV, so beside a steep edge they take in its tail.", "The rest of the states lies in shells that aren't named, such as most elements' outer s, or in no orbital, as between the atoms. Most metals' empty p shells aren't projected on, so their neighbours' counts and shares take in part of that weight.", "These states are calculated without spin–orbit coupling, which would split In 5p and Ir 5d."], "structure": {"cell": {"a": 4.329, "c": 7.295}, "sites": [["Ir", "4d", 0, 0.5, 0.25], ["Zr", "2a", 0, 0, 0], ["In", "2b", 0, 0, 0.5]], "relaxed_in": "r²SCAN", "starting_structure": "a calculated one from the Open Quantum Materials Database"}, "values": {"filled_shells": {"Ir 5d": {"electrons_per_atom": 8.0, "centre_eV": -2.87, "lower_mark_eV": -4.7, "upper_mark_eV": -1.3}, "Zr 4d": {"electrons_per_atom": 2.9, "centre_eV": -3.26, "lower_mark_eV": -6.0, "upper_mark_eV": -1.0}, "In 5s": {"electrons_per_atom": 1.1, "centre_eV": -6.98, "lower_mark_eV": -8.7, "upper_mark_eV": -1.9}, "In 5p": {"electrons_per_atom": 2.3, "centre_eV": -3.93, "lower_mark_eV": -6.3, "upper_mark_eV": -1.0}}, "states_at_the_fermi_level_per_eV_per_atom": 0.23, "mean_states_per_eV_per_atom_in_ranges_from_the_fermi_level": {"−1.5 to 0 eV": 0.56, "−0.3 to 0 eV": 0.25, "0 to 0.3 eV": 0.23, "0 to 1.5 eV": 0.51}, "shares_at_the_fermi_level_percent": {"Ir 5d": 44, "Zr 4d": 27, "In 5p": 17, "In 5s": 2, "the rest": 10}, "states_at_the_fermi_level_per_eV_per_atom_of_its_element": {"Ir 5d": 0.2, "Zr 4d": 0.25, "In 5s": 0.023, "In 5p": 0.16}}, "ground_state": {"method": "r²SCAN", "program": "our DFT code", "energy_above_hull_meV_per_atom": 0, "magnetic_order": "none"}, "notes_on_the_results": {"notes": ["Within 1.5 eV of the Fermi level the density of states, per eV and atom and averaged over about 0.1 eV, is highest (1.57) at +1.20 eV. It stays above half of that from +1.07 to +1.38 eV. Within 1.5 eV of the Fermi level it is lowest (0.22) at +0.15 eV."]}, "run_times": {"this_property": ["Our DFT code, r²SCAN single point with density of states (4 atoms, 10×10×10 k-mesh, 18×18×18 k-mesh for the density of states): 28 s on 4 vCPUs (AMD EPYC)."]}}